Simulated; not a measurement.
{"step": "SiCl3* → SiCl2* + Cl*", "face": "Co(0001)", "about": "Part of a network of reactions for the thermal atomic layer deposition of Co on itself. The slab was cut from the crystal at rev-vdW-DF2's lattice (a = 2.478, c = 4.003 Å), and is 6.0 Å thick, with its lowest 50% of atoms held. It's a magnet in rev-vdW-DF2, with up to 1.7 μB on an atom, and the learned potentials that proposed its structures take no spin. In rev-vdW-DF2's tests of this slab with Cl, CO and an adatom, a finer k-mesh than the energies' moved an energy of adsorption by up to 0.02 eV (1.2%), a wider cell (where the site was the same) by 0.01 eV (0.7%), and more held layers by 0.02 eV (0.9%), where the percentages are of those energies' mean size. r²SCAN+rVV10 makes the clean slab a stronger magnet than rev-vdW-DF2 does (1.80 μB an atom against 1.67), and can stand apart on it: counted from CH₄ and H₂, it puts a C atom 0.67 eV higher, against at most 0.13 on the pure metals without spin.", "method": "Plane-wave PAW DFT in our DFT code. rev-vdW-DF2 made the structures and vibrations, from starts that learned potentials proposed, and r²SCAN+rVV10, optB88-vdW and RPBE are single points on those structures. optB88-vdW is close kin to rev-vdW-DF2, so their agreement shows little, and RPBE has no dispersion, so it binds large fragments too weakly. A star marks what is adsorbed. Each fragment is alone in its cell on a clean face, where a film that grows is crowded and rough. Energies are electronic, with no zero-point energy unless they say so. The slab is Co64, with its lowest 32 atoms held, in a cell of 0.85 nm² by 22.5 Å, with a dipole correction. Its k-mesh is 2×2 shifted for structures and 3×3 shifted for energies, which are extrapolated from a Gaussian smearing of 0.2 eV. Each energy had a search for lower electronic states. rev-vdW-DF2's also tested for a magnet, and the other methods have spin only where it found one. Wavenumbers are with the slab held still, so by the reduced mass the stretch of a bond to one of its atoms is too low, by up to about half where that atom is much the lighter. Reactants and products are each at their lowest found, and apart, from runs that aren't among those timed here. Atoms count as bonded within 1.22 times the sum of their covalent radii plus 0.1 Å, and hollows of different stacking aren't told apart.", "search": "The learned potential PET-MAD began 18 scans and 40 guesses with the bonds half made, and refined the lowest, which it also tried at 24 other places. Another learned potential climbed from 32 copies of the lowest tops. DFT tried 3 of the lowest paths, and a lower one may exist. Moves between sites and conformers are taken to be faster than the step. One calculator jumped between all these structures, which is the likely cause of any warning on its trajectory's energy.", "known_errors": ["Against 15 barriers of small molecules on Ru, Rh, Ir and NiAl, derived from measurements (three are those of functionals that match molecular beams, one of them RPBE), the mean absolute error was 0.41 eV (46% of the mean size) in rev-vdW-DF2, 0.50 (55%) in r²SCAN+rVV10, 0.35 (39%) in optB88-vdW and 0.16 (18%) in RPBE. On average rev-vdW-DF2 put the 7 from the gas 0.56 eV (77%) too low, the 5 splittings on the surface 0.29 eV (31%) too low and the 3 recombinations 0.28 eV (22%) too high. In rev-vdW-DF2, 29 differences between them of over 0.2 eV (0.87 on average) were 58% off, and 86% had the right sign. So rev-vdW-DF2 missed our pass mark (0.2 eV and 25%, with differences under 50% off and 85% right in sign). RPBE met it. Trends between faces are barely tested. No measured case had a halogen, a precursor or a large ligand, or was on Mo or a silicide.", "A random 162 steps were searched again on PET-MAD alone, about three times as hard and from another seed. In rev-vdW-DF2 its top was over 0.1 eV lower (about 14% of a typical barrier) in 24, and that much higher in 11. Only 10 of the lower ones were converged saddles that lead to the products, and those were at most 0.5 eV lower.", "As a test of the program alone, VASP made r²SCAN+rVV10 single points on the same structures for 1099 steps of smaller fragments without spin. Its barriers differed from our DFT code's by a mean 0.004 eV (0.6% of their mean size), and by at most 0.03."], "outcome": "The top is a saddle that was converged on DFT's forces, with a negative curvature along its mode. DFT relaxations from its two sides gave the structures before and after it. Those could stop at 0.05 eV/Å, so either may be a shelf and no true minimum.", "top_above_the_reactants_eV": {"rev-vdW-DF2": 0.07, "r²SCAN+rVV10": 0.03, "optB88-vdW": 0.09, "RPBE": 0.13, "range": "0.10 eV, of values near zero (0.06 eV without RPBE)"}, "reaction_energy_eV": {"rev-vdW-DF2": -0.6, "r²SCAN+rVV10": -0.63, "optB88-vdW": -0.55, "RPBE": -0.51, "range": "0.12 eV, 21% of their mean size (0.08 eV without RPBE)", "signs": "agree"}, "rates": {"about": "By transition-state theory, at kT/h over the highest in free energy of the top and the two sides, with no tunnelling, diffusion or count of equivalent paths. Where two fragments meet, a constant is per site, and is to be multiplied by both coverages. The adsorbate's atoms vibrate harmonically on a rigid slab, with imaginary modes and those under 50 cm⁻¹ raised to that, which understates the entropy of what is loosely bound.", "°C": [200, 300, 400], "forward": {"rev-vdW-DF2_zero_point_change_to_the_top_eV": -0.01, "rev-vdW-DF2_prefactor_over_the_top_at_300_°C_per_s": "2.4e+12", "log10_rate_constant_per_s": {"rev-vdW-DF2": [11.7, 11.9, 12.0], "r²SCAN+rVV10": [12.2, 12.2, 12.3], "optB88-vdW": [11.5, 11.7, 11.8], "RPBE": [11.1, 11.4, 11.5], "range": [1.1, 0.8, 0.8], "range_without_RPBE": [0.7, 0.5, 0.5]}}, "backward": {"rev-vdW-DF2_zero_point_change_to_the_top_eV": -0.01, "rev-vdW-DF2_prefactor_over_the_top_at_300_°C_per_s": "2.7e+12", "log10_rate_constant_per_s": {"rev-vdW-DF2": [5.3, 6.5, 7.4], "r²SCAN+rVV10": [5.5, 6.7, 7.5], "optB88-vdW": [5.6, 6.8, 7.6], "RPBE": [5.7, 6.9, 7.7], "range": [0.4, 0.4, 0.3], "range_without_RPBE": [0.3, 0.3, 0.2]}}}, "in_rev-vdW-DF2": {"apart": {"SiCl3*": "Cl to 1 Co (×2); Si to 3 Co", "Cl*": "Cl to 3 Co", "SiCl2*": "Si to 3 Co; Cl to 1 Co"}, "along_the_path": {"before": {"eV_against_the_top_on_the_structures_mesh": -0.06, "parting_Cl1–Si2_Å": 2.19, "bonded": "Cl to 1 Co (×2); Si to 3 Co"}, "top": {"eV_against_the_top_on_the_structures_mesh": 0.0, "parting_Cl1–Si2_Å": 2.36, "bonded": "Cl to 1 Co (×2); Si to 3 Co"}, "after": {"eV_against_the_top_on_the_structures_mesh": -0.48, "parting_Cl1–Si2_Å": 3.24, "bonded": "Cl to 3 Co; Si to 3 Co"}}, "at_the_top": {"bonds_to_the_slab_Å": {"Cl1–Co(s)": [2.4], "Si2–Co(s)": [2.18, 2.5, 2.77], "Cl3–Co(s)": [2.57]}, "own_bonds_Å": {"Cl1–Si2": 2.36, "Si2–Cl3": 2.16, "Si2–Cl4": 2.08}, "bader_charge_e": -0.32, "bader_charges_e": {"Cl1": -0.59, "Si2": 1.67, "Cl3": -0.68, "Cl4": -0.71}, "work_function_eV": {"clean": 5.21, "with_it": 5.29}, "d_band_centre_of_the_bonded_atoms_when_clean_eV": -1.39, "moment_of_the_cell_μB": {"clean": 106.89, "with_it": 106.02}, "largest_move_of_a_slab_atom_Å": 0.08, "wavenumbers_cm-1": "62i 30 37 77 102 125 142 154 221 271 405 515", "structure_Å": "Cl1 0.00 0.00 2.26; Si2 1.77 -1.53 1.95; Cl3 3.33 -0.20 2.64; Cl4 1.37 -2.67 3.63; Co(s) 0.83 -0.25 0.02; Co(s) 2.09 -2.44 -0.01; Co(s) 3.36 -0.25 0.08"}}, "run_times": ["a search for a fragment's poses with the learned potential PET-MAD (68 atoms): 333 s on 16 vCPUs (AMD EPYC).", "a search for a step's saddles with the learned potential PET-MAD (68 atoms): 1,200 s on 16 vCPUs (Intel Xeon).", "rev-vdW-DF2 search for a saddle and its ends in our DFT code, with the learned potential PET-MAD choosing the steps, 2 runs (68 atoms): 455 to 864 s each on 16 vCPUs (AMD EPYC).", "rev-vdW-DF2 relaxation of a slab in our DFT code (64 atoms): 82 s on 16 vCPUs (Intel Xeon).", "rev-vdW-DF2 single point on a slab in our DFT code, with a search for lower electronic states, 3 runs (64 to 68 atoms): 138 to 320 s each on 16 vCPUs (Intel Xeon).", "r²SCAN+rVV10 single point on a slab in our DFT code, with a search for lower electronic states, 2 runs (64 to 68 atoms): 241 to 274 s each on 16 vCPUs (AMD EPYC).", "optB88-vdW single point on a slab in our DFT code, with a search for lower electronic states, 2 runs (64 to 68 atoms): 277 to 345 s each on 16 vCPUs (Intel Xeon).", "RPBE single point on a slab in our DFT code, with a search for lower electronic states, 2 runs (64 to 68 atoms): 124 to 208 s each on 16 vCPUs (AMD EPYC).", "searches for saddles and their ends with a learned potential, and not DFT (68 atoms): 11 s on one shared H100.", "rev-vdW-DF2 force constants of an adsorbate by finite differences in our DFT code (68 atoms): 496 s on 16 vCPUs (AMD EPYC)."]}